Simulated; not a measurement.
{"formula": "NiPd4Au3", "space_group": "I4/mmm", "property": "relaxed structure and formation energy", "method": {"name": "r²SCAN", "program": "dft", "known_error": "On magnetic metals in our tests, it missed measured formation enthalpies by 0.08 eV per atom and volumes by 2% on average. Its competing phases and elements may have used any of our builds. Put on one zero, their energies agreed within 0.13 meV per atom in nine of ten, but about one magnetic run in fifty ended in another state."}, "notes": ["A learned potential took the relaxation's first steps, and DFT finished it. No distortion of lower symmetry was looked for, except any that an order of spins or orbitals brings, so the crystal may be unstable against one.", "The values with spin–orbit coupling rest on a further run, with no atom moved and the spins started along c. All the others leave it out.", "The hull is built from a list of measured and predicted phases of these elements, in the same method. Most of those were relaxed by a learned potential and then loosely by DFT, which in a few left the potential's cell as it was.", "In our tests the cohesive energies of 22 transition metals missed by 0.4 eV per atom on average, and a compound carries its elements' errors in proportion.", "The states at the Fermi level are averaged over about 0.1 eV.", "A label such as Au1 counts that element's sites, in the structure's order.", "The formation energy is relative to ferromagnetic fcc Ni, fcc Pd (ferromagnetic in r²SCAN, unlike the real metal; the moments lower that metal by about 10 meV per Pd atom) and fcc Au.", "Our list of phases has no other structure of this formula, so none was compared.", "r²SCAN can give a metal moments that are too large, or that the real one lacks, and can choose the wrong order."], "caution": "Some of these results are doubtful; see the notes after them.", "structure": {"cell": {"a": 3.987, "c": 15.585}, "sites": [["Ni", "2a", 0, 0, 0], ["Pd", "8g", 0, 0.5, 0.1195], ["Au", "2b", 0, 0, 0.5], ["Au", "4e", 0, 0, 0.2505]], "relaxed_in": "r²SCAN", "before_relaxation": {"source": "a calculated one from the Alexandria database", "space_group": "I4/mmm", "cell": {"a": 4.001, "c": 15.95}, "sites": [["Ni", "2a", 0, 0, 0], ["Pd", "8g", 0, 0.5, 0.1195], ["Au", "2b", 0, 0, 0.5], ["Au", "4e", 0, 0, 0.25]]}}, "values": {"formation_energy_eV_per_atom": -0.049, "energy_above_hull_meV_per_atom": 38, "cohesive_energy_eV_per_atom": 3.96, "band_gap_eV": 0.0, "states_at_fermi_level_per_eV_per_atom": 0.6, "unenhanced_sommerfeld_coefficient_mJ_per_K2_per_mol_of_atoms": 1.4, "density_g_per_cm3": 14.41, "volume_Å3_per_atom": 15.49, "magnetic_order": "ferromagnetic", "kind_of_order_is_decided_in_this_method": false, "net_moment_μB_per_formula_unit": 1.67, "formation_energy_with_spin_orbit_eV_per_atom": -0.058, "band_gap_with_spin_orbit_eV": 0.0, "states_at_fermi_level_with_spin_orbit_per_eV_per_atom": 0.61, "dimensions_of_bonding": 3, "is_polar": false, "nearest_neighbours_Å": {"Ni–Pd": 2.73, "Pd–Au": 2.73, "Au–Au": 2.82}, "neighbours": {"Ni": "8 Pd at 2.73 Å and 4 Au at 2.82 Å [cuboctahedron]", "Pd": "2 Ni at 2.73 Å, 6 Au (2 at 2.73, 2 at 2.84 and 2 at 2.85 Å) and 4 Pd at 2.82 Å [cuboctahedron]", "Au1": "8 Pd at 2.73 Å and 4 Ni at 2.82 Å [cuboctahedron]", "Au2": "4 Au at 2.82 Å and 8 Pd (4 at 2.84 and 4 at 2.85 Å) [cuboctahedron]"}, "shortest_distances_of_other_pairs_Å": {"Ni–Ni": 3.99}, "lowest_mixture_of_other_formulas": [{"formula": "PdAu", "space_group": "I4_1/amd", "share_of_atoms": 0.75, "formation_energy_eV_per_atom": -0.111, "structure_is_from": "our own calculations"}, {"formula": "NiPd3", "space_group": "P4/mmm", "share_of_atoms": 0.167, "formation_energy_eV_per_atom": -0.023, "structure_is_by_analogy": true}, {"formula": "Ni", "share_of_atoms": 0.083}], "energy_above_that_mixture_meV_per_atom": 38}, "notes_on_the_results": {"notes": ["The magnetic order is undecided, since an order that lay near or below parallel spins in rougher runs has no final run on this structure.", "A distortion to a lower symmetry strains the crystal by up to 0.3% and shifts atoms by up to 0.02 Å, which is averaged out in the structure that is given."]}, "run_times": {"relaxation_and_ground_state": ["The learned potential PET-OMat, first guess at the structure, which DFT may not use (8 atoms): 7 s on 4 vCPUs (Intel Xeon).", "r²SCAN single point, 6 runs (8 atoms, spin-polarised): from 20 s (64 k-points) to 75 s (800 k-points) on 4 vCPUs (AMD EPYC), summing to 4.2 min.", "r²SCAN single point (16 atoms, 196 k-points, spin-polarised, light settings): 40 s on 16 vCPUs (AMD EPYC).", "r²SCAN relaxation (8 atoms, 400 k-points, spin-polarised, 5 steps): 54 s on 16 vCPUs (AMD EPYC).", "r²SCAN single point (8 atoms, 243 k-points, light settings): 8 s on 4 vCPUs (AMD EPYC).", "r²SCAN single point, 6 runs (spin-polarised): from 30 s (16 atoms, 200 k-points, light settings) to 57 s (16 atoms, 405 k-points) on 16 vCPUs (AMD EPYC), summing to 4.2 min.", "r²SCAN relaxation, 3 runs (16 atoms, spin-polarised): from 53 s (160 k-points, 5 steps) to 94 s (405 k-points, 4 steps) on 16 vCPUs (AMD EPYC), summing to 3.6 min.", "r²SCAN single point with band energies (8 atoms, 756 k-points, bands at 477 k-points, spin-polarised): 61 s on 16 vCPUs (AMD EPYC).", "r²SCAN single point with density of states (8 atoms, 144 k-points, 1,152-point k-mesh for the density of states, spin-polarised): 27 s on 16 vCPUs (AMD EPYC).", "r²SCAN+SOC single point with density of states (8 atoms, 144 k-points, 1,152-point k-mesh for the density of states): 74 s on 16 vCPUs (AMD EPYC).", "Together these used 3.5 vCPU-hours."]}}